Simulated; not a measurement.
{"formula": "Ga2TeS2", "space_group": "Cc", "property": "lattice thermal conductivity", "of": {"temperature_K": 600}, "method": {"name": "the phonons' Boltzmann equation with three-phonon, four-phonon and isotope scattering, and wave-like tunnelling between branches, on forces from r²SCAN+rVV10", "program": "The DFT code, phono3py 4.13 and FourPhonon 1.3, with our own scripts for the force constants", "known_error": "In our test of r²SCAN near 300 K on 7 crystals with such strongly damped phonons, it was typically a factor of 1.4 from the measured value, and mostly too low."}, "notes": ["Te and S are ordered here on sites with like surroundings, over which a real sample may mix them at random. The conductivity is the ordered model's. Scattering by disorder is left out, so the disordered alloy's may be several times lower, above all where it mixes unlike masses.", "The conductivity is a mean over directions, for the perfect lattice as it is at 0 K, whether or not that survives to this temperature.", "The force constants were fitted to the forces in 142 randomly displaced supercells, with Born charges found by perturbation theory with r²SCAN.", "The strongest bonds set the cubic forces' share, which says little of a loosely held atom.", "The carriers' medians are weighted by the heat that each mode carries, and that of the free path needn't be the product of the other two. These medians follow whichever modes still carry the heat, so more scattering can raise them.", "Branches are counted from the lowest at each wavevector.", "The phonons' mesh has 810 wavevectors, and a listed mode's share of the heat is that of all its equivalent wavevectors together. The modes nearest Γ also stand for the longer waves that the mesh misses, so their shares, and those of the lowest frequencies, depend on the mesh. The four-phonon rates are sampled at random, so the lifetime and share of a mode that is scattered mostly that way can be far off.", "Tunnelling between branches is in the conductivity, and is left out of the shares of the heat and of the medians.", "An element's sites are numbered in the order in which the structure lists them.", "Wavevectors q are in the reciprocal axes of the conventional cell.", "The values leave out spin–orbit coupling.", "The remaining notes are on the crystal's structure and ground state.", "The gap in r²SCAN+rVV10 is typically 20 to 30% too narrow, by our tests."], "caution": "Some of these results are doubtful; see the notes after them.", "values": {"conductivity_W_per_m_K": 2.0, "conductivity_by_axis_W_per_m_K": {"a": 1.9, "b": 1.6, "c": 2.6}, "principal_conductivities_W_per_m_K": [1.6, 1.7, 2.6], "isotopically_pure_conductivity_W_per_m_K": 2.0, "conductivity_in_100_nm_grains_W_per_m_K": 1.3, "conductivity_by_axis_within_one_100_nm_grain_W_per_m_K": {"a": 1.3, "b": 1.1, "c": 1.7}, "frequency_below_which_heat_is_carried_in_100_nm_grains_cm-1": {"50%": 40, "90%": 74}, "percent_of_heat_by_the_lowest_three_branches_in_100_nm_grains": 79, "lattice_thermal_diffusivity_mm2_per_s": 1.2, "isochoric_heat_capacity_MJ_per_m3_K": 1.6, "heat_carriers": {"median_free_path_nm": 40, "median_speed_km_per_s": 2.0, "median_lifetime_ps": 18, "percent_of_heat_capacity_that_carries_half_the_heat": 0.64}, "frequency_below_which_heat_is_carried_cm-1": {"50%": 31, "90%": 65}, "percent_of_heat_by_frequency_cm-1": {"0 to 20": 21, "20 to 30": 23, "30 to 40": 19, "40 to 50": 16, "50 to 60": 8, "60 to 70": 6, "70 to 80": 2, "80 to 90": 1, "over 90": 5}, "percent_of_heat_by_branch": {"1": 28, "2": 32, "3": 26, "4": 5, "5": 3, "6": 1, "7 to 30": 5}, "modes_that_carry_the_most_heat": [{"branch": 3, "at": "q = (0, 1/9, 1/9)", "equivalent_wavevectors": 4, "frequency_cm-1": 31, "speed_km_per_s": 4.0, "lifetime_ps": 30, "percent_of_heat": 3.3}, {"branch": 3, "at": "q = (1/5, 0, −1/9)", "equivalent_wavevectors": 2, "frequency_cm-1": 24, "speed_km_per_s": 3.8, "lifetime_ps": 39, "percent_of_heat": 2.4}, {"branch": 3, "at": "q = (0, 0, 1/9)", "equivalent_wavevectors": 2, "frequency_cm-1": 26, "speed_km_per_s": 4.4, "lifetime_ps": 29, "percent_of_heat": 2.2}, {"branch": 3, "at": "q = (1/5, 1/9, −1/9)", "equivalent_wavevectors": 4, "frequency_cm-1": 30, "speed_km_per_s": 3.6, "lifetime_ps": 24, "percent_of_heat": 2.1}, {"branch": 2, "at": "q = (1/5, 0, −1/9)", "equivalent_wavevectors": 2, "frequency_cm-1": 15, "speed_km_per_s": 2.4, "lifetime_ps": 79, "percent_of_heat": 2.0}, {"branch": 2, "at": "q = (0, 1/9, 0)", "equivalent_wavevectors": 2, "frequency_cm-1": 12, "speed_km_per_s": 2.3, "lifetime_ps": 98, "percent_of_heat": 1.9}, {"branch": 2, "at": "q = (0, 0, 1/9)", "equivalent_wavevectors": 2, "frequency_cm-1": 13, "speed_km_per_s": 2.1, "lifetime_ps": 100, "percent_of_heat": 1.9}, {"branch": 2, "at": "q = (0, 1/9, 1/9)", "equivalent_wavevectors": 4, "frequency_cm-1": 16, "speed_km_per_s": 2.0, "lifetime_ps": 66, "percent_of_heat": 1.8}], "heat_capacity_weighted_anharmonic_linewidth_percent_of_frequency": 4.0, "that_linewidth_without_four_phonon_scattering_percent": 2.0, "cubic_forces_at_classical_thermal_displacements_percent_of_harmonic": 25, "four_phonon_percent_of_heat_carrying_phonons_scattering": 25, "tunnelling_percent_of_conductivity": 7}, "structure": {"cell": {"a": 11.48, "b": 6.941, "c": 7.448, "beta": 121.27}, "sites": [["Ga", "4a", 0, 0.0511, 0], ["Ga", "4a", 0.1688, 0.3859, 0.5122], ["Te", "4a", 0.0128, 0.4145, 0.1061], ["S", "4a", 0.2002, 0.095, 0.6541], ["S", "4a", 0.3659, 0.4336, 0.1321]], "relaxed_in": "r²SCAN+rVV10", "starting_structure": "a calculated one from the Open Quantum Materials Database"}, "ground_state": {"method": "r²SCAN+rVV10", "program": "dft", "energy_above_hull_meV_per_atom": 53, "magnetic_order": "none"}, "notes_on_the_results": {"notes": ["The direction of the lowest principal value lies along b.", "The conductivity would be 39% higher without four-phonon scattering, and unchanged in the relaxation-time approximation.", "Our own correction for the longest sound waves, which phono3py's mesh samples poorly, gives 14% of the conductivity.", "The grains' walls are taken to scatter every phonon. The conductivity in grains includes 0.14 W/(m K) of tunnelling, which was calculated again with the walls' scattering added to the modes' widths. The values by axis within one grain include tunnelling.", "Tunnelling isn't calculated again for the mean values without four-phonon scattering and with one isotope of each element, but is held at 0.14 W/(m K).", "By the fitted force constants, the lowest optical mode at Γ is 55 cm⁻¹, moving the atoms mostly along b, with 38% of its kinetic energy on Ga (22% on Ga1 and 16% on Ga2), 36% on Te and 27% on S (23% on S1); and the lowest mode of the waves that double the cell, at q = (1/2, 1/2, 0), is 41 cm⁻¹, with 43% of its kinetic energy on Ga (24% on Ga2 and 19% on Ga1), 38% on Te and 20% on S (11% on S2). A mode can be low because its atoms are heavy, so these shares needn't show which atom is held most loosely.", "At 600 K its phonons are strongly damped. Heat then also shifts their frequencies, which is left out, and can change the value by a third or more.", "A separate calculation of its harmonic spectrum, by frozen waves, found no imaginary mode at its own wavevectors.", "The remaining notes are on the crystal's structure and ground state.", "The crystal lies 53 meV per atom above another structure of this formula, one from the Materials Project in space group I4_1md."]}, "run_times": {"this_property": ["Drawing of randomly displaced supercells: 1 s on 4 vCPUs (AMD EPYC).", "r²SCAN+rVV10 single point, 146 runs: from 6 s (30 atoms, 9 k-points) to 47 s (50 atoms, 12 k-points) on 16 vCPUs, summing to 40 min.", "r²SCAN DFPT permittivity and Born charges with their ground state (10 atoms, 60 k-points, further k-points of its own for the field's response): 41 s on 16 vCPUs (Intel Xeon).", "phono3py and FourPhonon, phonon Boltzmann transport with three-phonon scattering and randomly sampled four-phonon processes, after a fit of force constants to given forces (10 atoms, 810 three-phonon q-points): 5.3 min on 16 vCPUs (Intel Xeon).", "Together these used 12 vCPU-hours."]}}